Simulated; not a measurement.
{"formula": "AcAuGa6", "space_group": "P4/mmm", "property": "relaxed structure and formation energy", "method": {"name": "r²SCAN", "program": "dft", "known_error": "On alloys and other crystals with few anions or none in our tests, it missed measured formation enthalpies by 0.05 eV per atom and volumes by 1.5% on average."}, "notes": ["A learned potential took the relaxation's first steps, and DFT finished it. No distortion of lower symmetry was looked for, except any that an order of spins or orbitals brings, so the crystal may be unstable against one.", "The values with spin–orbit coupling rest on a further run, with no atom moved. All the others leave it out.", "The hull is built from a list of measured and predicted phases of these elements, in the same method. Most of those were relaxed by a learned potential and then loosely by DFT, which in a few left the potential's cell as it was.", "In our tests the cohesive energies of 22 transition metals missed by 0.4 eV per atom on average, and a compound carries its elements' errors in proportion.", "The states at the Fermi level are averaged over about 0.1 eV.", "A label such as Ga1 counts that element's sites, in the structure's order.", "The formation energy is relative to fcc Ac, fcc Au and α-Ga.", "Our list of phases has no other structure of this formula, so none was compared.", "Actinium has no stable isotope, so this crystal is radioactive."], "values": {"formation_energy_eV_per_atom": -0.468, "energy_above_hull_meV_per_atom": 0, "cohesive_energy_eV_per_atom": 3.47, "band_gap_eV": 0.0, "states_at_fermi_level_per_eV_per_atom": 0.22, "unenhanced_sommerfeld_coefficient_mJ_per_K2_per_mol_of_atoms": 0.52, "density_g_per_cm3": 8.61, "volume_Å3_per_atom": 20.31, "magnetic_order": "none", "formation_energy_with_spin_orbit_eV_per_atom": -0.474, "band_gap_with_spin_orbit_eV": 0.0, "states_at_fermi_level_with_spin_orbit_per_eV_per_atom": 0.22, "dimensions_of_bonding": 3, "is_polar": false, "nearest_neighbours_Å": {"Ga–Ga": 2.48, "Au–Ga": 2.65, "Ac–Ga": 3.42}, "neighbours": {"Ac": "16 Ga (8 at 3.42 and 8 at 3.46 Å)", "Au": "8 Ga at 2.65 Å [cube]", "Ga1": "5 Ga (1 at 2.48 and 4 at 2.63 Å) and 4 Ac at 3.46 Å", "Ga2": "7 Ga (2 at 2.63, 1 at 2.71 and 4 at 3.23 Å), 2 Au at 2.65 Å and 2 Ac at 3.42 Å"}, "shortest_distances_of_other_pairs_Å": {"Ac–Au": 3.89}, "lowest_mixture_of_other_formulas": [{"formula": "Ac2AuGa10", "space_group": "I4/mmm", "share_of_atoms": 0.812, "formation_energy_eV_per_atom": -0.502, "structure_is_by_analogy": true}, {"formula": "AuGa2", "space_group": "Fm-3m", "share_of_atoms": 0.188, "formation_energy_eV_per_atom": -0.225, "structure_is_from": "the Materials Project"}], "energy_above_that_mixture_meV_per_atom": -18}, "structure": {"cell": {"a": 4.568, "c": 7.789}, "sites": [["Ac", "1a", 0, 0, 0], ["Au", "1b", 0, 0, 0.5], ["Ga", "2h", 0.5, 0.5, 0.1592], ["Ga", "4i", 0, 0.5, 0.3263]], "relaxed_in": "r²SCAN", "before_relaxation": {"source": "a guess, made by putting other elements into another crystal's structure, and relaxing or resizing it with learned potentials", "space_group": "P4/mmm", "cell": {"a": 4.575, "c": 7.794}, "sites": [["Ac", "1a", 0, 0, 0], ["Au", "1b", 0, 0, 0.5], ["Ga", "2h", 0.5, 0.5, 0.1593], ["Ga", "4i", 0, 0.5, 0.3276]]}}, "notes_on_the_results": {"notes": ["The relaxed crystal is itself among the listed phases, one built by analogy with a form of AcCuGa₆.", "No moments survive from a start with parallel spins.", "Its electrons could fill whole bands, but these overlap the next by at least 1.40 eV."]}, "run_times": {"relaxation_and_ground_state": ["The learned potential PET-MAD, first guess at the structure, which DFT may not use (8 atoms): 10 s on 4 vCPUs (Intel Xeon).", "r²SCAN single point, 4 runs (8 atoms): from 13 s (192 k-points, light settings) to 29 s (512 k-points) on 4 vCPUs (Intel Xeon), summing to 86 s.", "r²SCAN relaxation (8 atoms, 216 k-points, 5 steps): 54 s on 4 vCPUs (Intel Xeon).", "r²SCAN relaxation (8 atoms, 512 k-points, 4 steps): 32 s on 16 vCPUs (Intel Xeon).", "r²SCAN single point with band energies (8 atoms, 294 k-points, bands at 129 k-points): 28 s on 4 vCPUs (Intel Xeon).", "r²SCAN single point with density of states (8 atoms, 128 k-points, 1,024-point k-mesh for the density of states): 26 s on 4 vCPUs (Intel Xeon).", "r²SCAN+SOC single point with density of states (8 atoms, 128 k-points, 1,024-point k-mesh for the density of states): 83 s on 16 vCPUs (Intel Xeon).", "Together these used 44 vCPU-minutes."]}}